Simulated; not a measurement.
{"formula": "Hg3CdF8", "space_group": "Pm-3m", "property": "band gap", "method": {"name": "HSE06, without phonons or spin–orbit coupling, but for the values that name the coupling", "program": "dft", "known_error": "In our tests on 31 oxides and halides of Zn, Cd, Ga, In, Ge, Sn or Sb, HSE06's gap was nearly always narrower than the measured one, by 0.55 eV on average."}, "notes": ["The change that spin–orbit coupling makes to the gap is from HSE06 made self-consistent with it."], "structure": {"cell": {"a": 5.508}, "sites": [["Hg", "3c", 0, 0.5, 0.5], ["Cd", "1a", 0, 0, 0], ["F", "8g", 0.2459, 0.2459, 0.2459]], "relaxed_in": "r²SCAN", "starting_structure": "a calculated one from the Alexandria database"}, "values": {"band_gap_eV": 3.3, "gap_type": "direct", "valence_top_at": "Γ", "conduction_bottom_at": "Γ", "least_direct_gap_eV": 3.3, "band_gap_with_spin_orbit_eV": 2.94, "least_direct_gap_with_spin_orbit_eV": 2.94}, "ground_state": {"method": "r²SCAN", "program": "dft", "energy_above_hull_meV_per_atom": 2, "band_gap_eV": 1.91, "band_gap_with_spin_orbit_eV": 1.54, "magnetic_order": "none"}, "run_times": {"this_property": ["HSE06 single point with band energies (12 atoms, 54 k-points, bands at 3 k-points): 13 s on 16 vCPUs (Intel Xeon).", "HSE06 single point (12 atoms, 3×3×3 k-mesh): 14 s on 16 vCPUs (Intel Xeon).", "HSE06+SOC single point (12 atoms, 3×3×3 k-mesh): 18 s on 16 vCPUs (AMD EPYC).", "Together these used 12 vCPU-minutes."]}}